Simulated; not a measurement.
{"material": "amorphous Ge₀.₇Si₀.₃O₂ on monolayer WS₂", "family": "amorphous insulators on monolayer channels", "design": {"channel": "WS2", "host": "Ge", "guest": "Si", "share": 0.3, "nitrogen": 0}, "what": "one periodic stack of amorphous Ge₀.₇Si₀.₃O₂ and monolayer WS₂, with two interfaces", "formula": "W12Ge30H8O90S24Si13", "method": "A stack is periodic, with one perfect trigonal prismatic sheet of 12 formula units between the two faces of a film of the insulator. The film was melted and quenched alone by the learned potential PET-MAD, with every mass set to 25 u, and four hydrogens on each face, which extra anions balance (two H₂O in an oxide). Restraints kept it within 21 Å, the anions apart, and each hydrogen on an anion near its face. That potential, with D3's dispersion, laid the sheet on the film and set the stack's height. Then r²SCAN+rVV10 relaxed its atoms for up to about eight steps at Γ, and r²SCAN at one other k-point lined up the sheet and the film's middle by the potentials at their atoms. The insulator's edges are medians over 6 cells of the glass alone, which PET-MAD quenched and r²SCAN relaxed. They are from PBE0 with 1/ε∞ of exact exchange, in one snapshot of PET-MAD's zero-point and 300 K vibrations. The sheet is cut from the 2H crystal, as r²SCAN+rVV10 relaxes that. Its edges are the free sheet's in HSE06, each moved as spin–orbit coupling moves r²SCAN's. The code is our DFT code, but for the crystal, the spin–orbit shifts and the glass's ε∞, which are VASP's.", "check_against_measurements": {"summary": "This method failed its check, against 20 barriers for holes by photoemission on MoS₂ and WS₂ of one or more layers. A change of insulator was 1.31 eV off (root mean square), where 0.5 was allowed and predicting no change gives 1.28. The values were 1.0 eV off, and the worst, one each of TiO₂ and ZnO, 2.5 eV. Three changes of channel on silica were 0.95 eV off, against 0.57. Six conduction edges by internal photoemission were from 0.4 eV too low to 1.4 eV too high. These figures are from before hydrogen was tethered to the anions in the melt. The channel's gap, which the barrier for electrons subtracts, is unchecked, as are the density, the permittivity and the bonds.", "properties": {}}, "caveats": ["The barriers rest on the dipoles of the film's faces, which the potential and the assumed amount of hydrogen set, and the standard errors leave that out. The potential feels no long-range field, and nothing keeps a film unpolarised. So a stack's barriers are for the film's middle, between faces whose own can differ by 2 eV. An insulator that is grown on a sheet may meet it quite differently, and its screening of the sheet's gap isn't included.", "A stack has a gap if r²SCAN gives it over 0.3 eV at its one k-point. The others are averaged in, and the mean is unsound if they are the majority.", "By our own rule, a cell is partly crystallised if its cations' strongest Bragg peak is over half a perfect crystal's. Glassy ones have 0.15 to 0.4 of it, and some lie between.", "The hybrid's gaps of these glasses can miss those of real films by about 2 eV either way. Silica's is 9.9 eV against a measured 8.9 (Afanas'ev and Stesmans, 2000).", "The quick quench leaves defects in some films, such as molecules of water, or silicon with under four anions."], "this_stack": {"electron_barrier_ev": 2.599, "hole_barrier_ev": 2.761, "r2scan_gap_at_one_k_point_ev": 0.047}, "mean_of_all_stacks": {"electron_barrier_ev": 1.052, "hole_barrier_ev": 4.305, "percent_with_a_gap": 81.25}, "partly_crystallised": false, "strongest_bragg_peak_of_the_cations": 0.315, "closest_pair_across_without_hydrogen": {"atoms": "S–O", "angstrom": 2.66}, "hydrogens_on_no_anion": 0, "oxygens_with_two_or_more_hydrogens": 0, "silicons_with_under_four_anions": 0, "quench_ps": 15.0, "structure_from_learned_potential": {"lattice_angstrom": [[10.97, 0.0, 0.0], [-5.485, 9.5, 0.0], [0.0, 0.0, 28.584]], "sites_fractional": [["W", 0.1524, 0.6642, 0.0589], ["S", 0.8183, 0.3297, 0.0051], ["S", 0.8203, 0.3309, 0.1146], ["W", 0.3193, 0.9971, 0.0605], ["S", 0.9856, 0.6649, 0.0049], ["S", 0.9871, 0.664, 0.1144], ["W", 0.1537, 0.1639, 0.0604], ["S", 0.8206, 0.8316, 0.0055], ["S", 0.8196, 0.8312, 0.1151], ["W", 0.3194, 0.4972, 0.0597], ["S", 0.9868, 0.1627, 0.0056], ["S", 0.9867, 0.1651, 0.1147], ["W", 0.4858, 0.8301, 0.0596], ["S", 0.1525, 0.4961, 0.0045], ["S", 0.1502, 0.4977, 0.1125], ["W", 0.4871, 0.3308, 0.061], ["S", 0.1528, 0.9974, 0.006], ["S", 0.1531, 0.9976, 0.1152], ["W", 0.653, 0.6648, 0.0601], ["S", 0.3218, 0.3299, 0.0064], ["S", 0.3196, 0.332, 0.1151], ["W", 0.8195, 0.9969, 0.0604], ["S", 0.4862, 0.6635, 0.005], ["S", 0.4847, 0.6639, 0.1143], ["W", 0.653, 0.1639, 0.0605], ["S", 0.32, 0.8324, 0.0051], ["S", 0.3185, 0.8289, 0.1144], ["W", 0.8196, 0.4973, 0.06], ["S", 0.486, 0.1638, 0.0066], ["S", 0.4865, 0.1637, 0.1156], ["W", 0.9861, 0.8309, 0.0604], ["S", 0.6521, 0.4968, 0.0058], ["S", 0.6539, 0.499, 0.1151], ["W", 0.9852, 0.3298, 0.0593], ["S", 0.6537, 0.9982, 0.0054], ["S", 0.6518, 0.9962, 0.1146], ["O", 0.8892, 0.9974, 0.3985], ["O", 0.1056, 0.9605, 0.3631], ["O", 0.0362, 0.7992, 0.2793], ["O", 0.1343, 0.5034, 0.3863], ["Ge", 0.7688, 0.2645, 0.415], ["Ge", 0.3968, 0.324, 0.3741], ["Ge", 0.635, 0.4032, 0.7607], ["O", 0.7005, 0.4321, 0.8197], ["O", 0.2349, 0.2121, 0.673], ["Ge", 0.3916, 0.8159, 0.3042], ["O", 0.3842, 0.0849, 0.6544], ["Ge", 0.9048, 0.2684, 0.8118], ["O", 0.2351, 0.5319, 0.8955], ["O", 0.5148, 0.507, 0.5826], ["Ge", 0.3646, 0.9407, 0.6877], ["O", 0.1021, 0.1884, 0.4673], ["Ge", 0.5451, 0.6776, 0.5948], ["Ge", 0.6548, 0.28, 0.8524], ["O", 0.6336, 0.1269, 0.3837], ["O", 0.7982, 0.2539, 0.8593], ["Ge", 0.2075, 0.2782, 0.2868], ["O", 0.5631, 0.9534, 0.2987], ["O", 0.6006, 0.2288, 0.2932], ["Si", 0.4043, 0.096, 0.7862], ["O", 0.913, 0.2472, 0.429], ["O", 0.0541, 0.2788, 0.8361], ["Ge", 0.6983, 0.5534, 0.3496], ["O", 0.8273, 0.1813, 0.31], ["Si", 0.3562, 0.7562, 0.4744], ["Ge", 0.259, 0.1847, 0.4702], ["O", 0.6035, 0.2989, 0.9094], ["Ge", 0.3164, 0.5789, 0.3844], ["O", 0.2989, 0.8204, 0.8938], ["O", 0.2971, 0.8924, 0.325], ["O", 0.0887, 0.7609, 0.5362], ["O", 0.8119, 0.0329, 0.4947], ["O", 0.6008, 0.7301, 0.6514], ["O", 0.7486, 0.9742, 0.6897], ["Ge", 0.8815, 0.0905, 0.7248], ["Ge", 0.6359, 0.5997, 0.2514], ["O", 0.8136, 0.1202, 0.7765], ["O", 0.197, 0.2698, 0.917], ["Ge", 0.6682, 0.8628, 0.5009], ["O", 0.0852, 0.1986, 0.3334], ["O", 0.9405, 0.4158, 0.7776], ["O", 0.1929, 0.8034, 0.6748], ["O", 0.7018, 0.7741, 0.4566], ["O", 0.8714, 0.4979, 0.5449], ["O", 0.0051, 0.2467, 0.6938], ["O", 0.7181, 0.3067, 0.468], ["Si", 0.9377, 0.8578, 0.2575], ["O", 0.8016, 0.5272, 0.3081], ["O", 0.3544, 0.4476, 0.3952], ["Ge", 0.8331, 0.4801, 0.4858], ["O", 0.262, 0.8267, 0.4583], ["O", 0.6277, 0.4431, 0.2317], ["O", 0.9729, 0.6818, 0.6167], ["O", 0.2272, 0.4102, 0.5646], ["O", 0.5122, 0.6258, 0.2224], ["O", 0.7796, 0.1054, 0.2105], ["O", 0.0159, 0.9672, 0.2152], ["O", 0.2617, 0.9668, 0.8179], ["O", 0.5424, 0.7629, 0.739], ["O", 0.346, 0.4119, 0.8333], ["O", 0.1172, 0.9643, 0.6295], ["O", 0.7982, 0.7351, 0.2324], ["O", 0.3123, 0.2062, 0.5885], ["Ge", 0.3587, 0.3642, 0.5609], ["O", 0.3792, 0.3313, 0.5024], ["O", 0.8907, 0.9257, 0.3002], ["Si", 0.3533, 0.3533, 0.7818], ["O", 0.3482, 0.2667, 0.3176], ["O", 0.3773, 0.9756, 0.7467], ["O", 0.3312, 0.7282, 0.2505], ["O", 0.0305, 0.0712, 0.738], ["O", 0.4837, 0.8893, 0.6699], ["O", 0.3862, 0.6771, 0.5905], ["O", 0.2657, 0.6246, 0.509], ["Ge", 0.9906, 0.0223, 0.3487], ["O", 0.2346, 0.4785, 0.1957], ["Si", 0.0133, 0.5416, 0.397], ["O", 0.9933, 0.5584, 0.4532], ["O", 0.6068, 0.6062, 0.3115], ["O", 0.2359, 0.3501, 0.747], ["Ge", 0.8859, 0.2333, 0.2523], ["O", 0.0233, 0.6006, 0.8617], ["Ge", 0.7225, 0.3888, 0.2673], ["Ge", 0.0333, 0.588, 0.7988], ["Si", 0.5902, 0.8373, 0.6889], ["Ge", 0.9303, 0.1073, 0.448], ["O", 0.7651, 0.5246, 0.7242], ["Ge", 0.1187, 0.8297, 0.3337], ["Si", 0.0582, 0.8094, 0.6534], ["O", 0.7499, 0.5749, 0.4735], ["O", 0.5553, 0.2256, 0.7514], ["O", 0.7776, 0.7518, 0.7638], ["Si", 0.8662, 0.6918, 0.7381], ["Si", 0.2615, 0.1152, 0.6361], ["O", 0.9766, 0.8259, 0.457], ["Ge", 0.2413, 0.9438, 0.8769], ["O", 0.0519, 0.6829, 0.369], ["Si", 0.8102, 0.7194, 0.444], ["O", 0.2247, 0.0315, 0.4993], ["O", 0.8571, 0.4175, 0.3804], ["O", 0.2467, 0.2101, 0.2348], ["O", 0.0668, 0.8659, 0.897], ["O", 0.9419, 0.784, 0.6923], ["O", 0.5115, 0.4655, 0.7625], ["O", 0.673, 0.7965, 0.5559], ["Ge", 0.133, 0.8547, 0.4846], ["Ge", 0.2047, 0.373, 0.8699], ["O", 0.2162, 0.6425, 0.8049], ["Ge", 0.6076, 0.7127, 0.7892], ["Ge", 0.6501, 0.1203, 0.3226], ["Si", 0.2466, 0.567, 0.5621], ["Ge", 0.2083, 0.6574, 0.8668], ["O", 0.4031, 0.6933, 0.3387], ["Si", 0.1354, 0.2235, 0.7117], ["O", 0.3963, 0.6978, 0.4294], ["O", 0.8534, 0.3725, 0.2381], ["O", 0.0582, 0.2774, 0.2463], ["O", 0.9924, 0.7005, 0.7711], ["O", 0.332, 0.1984, 0.7847], ["O", 0.2888, 0.4638, 0.2908], ["O", 0.5087, 0.127, 0.8337], ["O", 0.5106, 0.8673, 0.4966], ["Si", 0.0102, 0.6256, 0.57], ["Ge", 0.3416, 0.5749, 0.2423], ["O", 0.111, 0.5637, 0.5843], ["O", 0.5815, 0.4017, 0.3797], ["O", 0.3305, 0.1888, 0.4156], ["O", 0.3161, 0.0946, 0.9131], ["O", 0.8012, 0.6895, 0.3878], ["H", 0.7846, 0.0207, 0.2142], ["H", 0.1484, 0.3997, 0.2106], ["H", 0.1062, 0.0526, 0.2225], ["H", 0.2257, 0.2531, 0.2088], ["H", 0.6528, 0.3934, 0.9215], ["H", 0.4153, 0.1607, 0.9077], ["H", 0.2328, 0.2056, 0.9108], ["H", 0.0148, 0.7715, 0.8842]]}, "structure_after_r2scan": {"lattice_angstrom": [[10.97, 0.0, 0.0], [-5.485, 9.5, 0.0], [0.0, 0.0, 28.584]], "sites_fractional": [["W", 0.1394, 0.6996, 0.0627], ["S", 0.8047, 0.365, 0.0089], ["S", 0.8062, 0.3651, 0.1184], ["W", 0.3031, 0.0309, 0.0636], ["S", 0.9704, 0.6976, 0.0087], ["S", 0.9722, 0.6975, 0.1183], ["W", 0.1402, 0.1992, 0.0633], ["S", 0.8053, 0.865, 0.0092], ["S", 0.8052, 0.8654, 0.1188], ["W", 0.3025, 0.5308, 0.0633], ["S", 0.9714, 0.1965, 0.0085], ["S", 0.9724, 0.1979, 0.1182], ["W", 0.4714, 0.8629, 0.0633], ["S", 0.1373, 0.531, 0.0079], ["S", 0.1366, 0.5321, 0.1169], ["W", 0.472, 0.3625, 0.0642], ["S", 0.1372, 0.0306, 0.0088], ["S", 0.1382, 0.0315, 0.1182], ["W", 0.6394, 0.6998, 0.0639], ["S", 0.3074, 0.3653, 0.0095], ["S", 0.3055, 0.3648, 0.1182], ["W", 0.8035, 0.0313, 0.0638], ["S", 0.4717, 0.6971, 0.0086], ["S", 0.4697, 0.6968, 0.1182], ["W", 0.6399, 0.1993, 0.064], ["S", 0.3057, 0.8662, 0.0085], ["S", 0.3047, 0.8642, 0.1181], ["W", 0.8036, 0.5313, 0.0639], ["S", 0.4717, 0.1971, 0.0098], ["S", 0.4714, 0.1964, 0.119], ["W", 0.9713, 0.8631, 0.0639], ["S", 0.6376, 0.5312, 0.0094], ["S", 0.6382, 0.5318, 0.1186], ["W", 0.9717, 0.3631, 0.0631], ["S", 0.6381, 0.0316, 0.0088], ["S", 0.637, 0.0302, 0.1183], ["O", 0.899, 0.9873, 0.398], ["O", 0.1144, 0.9501, 0.3606], ["O", 0.0458, 0.7972, 0.2748], ["O", 0.1396, 0.4918, 0.3823], ["Ge", 0.7772, 0.2562, 0.4138], ["Ge", 0.404, 0.3128, 0.3722], ["Ge", 0.6377, 0.3943, 0.7602], ["O", 0.7002, 0.4265, 0.819], ["O", 0.2322, 0.1994, 0.6748], ["Ge", 0.4006, 0.8058, 0.3026], ["O", 0.3848, 0.0782, 0.6549], ["Ge", 0.9082, 0.2663, 0.814], ["O", 0.234, 0.527, 0.8975], ["O", 0.5189, 0.4987, 0.5832], ["Ge", 0.3638, 0.9346, 0.6884], ["O", 0.1116, 0.183, 0.4662], ["Ge", 0.5528, 0.6721, 0.5918], ["Ge", 0.6567, 0.276, 0.8529], ["O", 0.639, 0.1173, 0.3839], ["O", 0.8018, 0.2536, 0.8614], ["Ge", 0.2135, 0.2655, 0.2851], ["O", 0.5718, 0.9434, 0.2989], ["O", 0.6032, 0.2161, 0.2927], ["Si", 0.4052, 0.0894, 0.7875], ["O", 0.9213, 0.2385, 0.4272], ["O", 0.0576, 0.275, 0.8374], ["Ge", 0.7054, 0.5407, 0.3471], ["O", 0.8321, 0.1715, 0.3107], ["Si", 0.3623, 0.7476, 0.4717], ["Ge", 0.2676, 0.1776, 0.4691], ["O", 0.606, 0.3038, 0.9088], ["Ge", 0.3215, 0.5661, 0.3819], ["O", 0.3008, 0.8167, 0.8957], ["O", 0.3035, 0.8813, 0.3214], ["O", 0.0975, 0.756, 0.5341], ["O", 0.8213, 0.0221, 0.4929], ["O", 0.612, 0.7341, 0.6477], ["O", 0.7426, 0.9595, 0.6969], ["Ge", 0.8811, 0.0826, 0.7283], ["Ge", 0.6365, 0.5811, 0.2488], ["O", 0.8152, 0.1177, 0.7792], ["O", 0.2022, 0.2669, 0.9179], ["Ge", 0.6755, 0.8529, 0.4972], ["O", 0.086, 0.1814, 0.3298], ["O", 0.9425, 0.4123, 0.7792], ["O", 0.1934, 0.7966, 0.6751], ["O", 0.7078, 0.7637, 0.4529], ["O", 0.8834, 0.4927, 0.5424], ["O", 0.0024, 0.2347, 0.6955], ["O", 0.729, 0.3008, 0.4667], ["Si", 0.9339, 0.8443, 0.257], ["O", 0.8084, 0.5154, 0.3047], ["O", 0.3598, 0.4353, 0.393], ["Ge", 0.8446, 0.475, 0.4832], ["O", 0.2701, 0.82, 0.4554], ["O", 0.633, 0.4267, 0.2286], ["O", 0.9785, 0.6766, 0.6145], ["O", 0.2335, 0.4058, 0.5626], ["O", 0.5103, 0.6003, 0.218], ["O", 0.7955, 0.079, 0.2122], ["O", 0.9993, 0.9649, 0.2166], ["O", 0.2633, 0.9626, 0.8197], ["O", 0.5238, 0.7264, 0.7338], ["O", 0.3491, 0.4156, 0.8336], ["O", 0.1185, 0.9575, 0.629], ["O", 0.7986, 0.72, 0.2306], ["O", 0.3124, 0.2013, 0.5895], ["Ge", 0.3635, 0.3577, 0.56], ["O", 0.3873, 0.3229, 0.5023], ["O", 0.8846, 0.8998, 0.3024], ["Si", 0.3529, 0.3486, 0.7834], ["O", 0.3522, 0.2524, 0.316], ["O", 0.3746, 0.9689, 0.7475], ["O", 0.3463, 0.7219, 0.2481], ["O", 0.03, 0.0631, 0.7413], ["O", 0.4829, 0.882, 0.6715], ["O", 0.3954, 0.6736, 0.5879], ["O", 0.2698, 0.619, 0.5072], ["Ge", 0.995, 0.0075, 0.3474], ["O", 0.227, 0.4731, 0.1953], ["Si", 0.0199, 0.5318, 0.3933], ["O", 0.0028, 0.5526, 0.4496], ["O", 0.6093, 0.5885, 0.3089], ["O", 0.2366, 0.3418, 0.7477], ["Ge", 0.8896, 0.2159, 0.2526], ["O", 0.0243, 0.5998, 0.8625], ["Ge", 0.7259, 0.3728, 0.2655], ["Ge", 0.0359, 0.5851, 0.7999], ["Si", 0.5875, 0.8255, 0.6875], ["Ge", 0.94, 0.0997, 0.4465], ["O", 0.7655, 0.5143, 0.7229], ["Ge", 0.1254, 0.8201, 0.3298], ["Si", 0.0605, 0.8021, 0.6519], ["O", 0.7597, 0.5683, 0.4714], ["O", 0.5518, 0.218, 0.7501], ["O", 0.7737, 0.7383, 0.7611], ["Si", 0.8683, 0.6812, 0.7362], ["Si", 0.2622, 0.1083, 0.6363], ["O", 0.985, 0.8184, 0.4539], ["Ge", 0.2436, 0.9399, 0.8789], ["O", 0.0573, 0.6706, 0.3638], ["Si", 0.8186, 0.7112, 0.441], ["O", 0.2318, 0.0236, 0.4979], ["O", 0.8625, 0.4071, 0.3781], ["O", 0.2472, 0.1933, 0.2329], ["O", 0.0695, 0.8651, 0.8992], ["O", 0.9422, 0.774, 0.6908], ["O", 0.5143, 0.4634, 0.7633], ["O", 0.6805, 0.7841, 0.552], ["Ge", 0.1409, 0.8474, 0.4819], ["Ge", 0.2074, 0.3704, 0.8714], ["O", 0.2185, 0.6391, 0.8067], ["Ge", 0.5974, 0.6778, 0.7805], ["Ge", 0.6543, 0.11, 0.3229], ["Si", 0.2539, 0.5629, 0.5602], ["Ge", 0.2088, 0.6536, 0.8687], ["O", 0.4102, 0.6813, 0.3365], ["Si", 0.1337, 0.2128, 0.7132], ["O", 0.3986, 0.6835, 0.4274], ["O", 0.8503, 0.3482, 0.235], ["O", 0.0661, 0.2757, 0.2478], ["O", 0.9914, 0.6942, 0.7712], ["O", 0.339, 0.198, 0.7885], ["O", 0.2979, 0.4519, 0.2888], ["O", 0.5148, 0.121, 0.8333], ["O", 0.5181, 0.8572, 0.4934], ["Si", 0.0191, 0.6213, 0.568], ["Ge", 0.3456, 0.5629, 0.2404], ["O", 0.1213, 0.5622, 0.584], ["O", 0.5887, 0.3895, 0.3774], ["O", 0.3389, 0.1803, 0.4147], ["O", 0.32, 0.091, 0.915], ["O", 0.8094, 0.6782, 0.3848], ["H", 0.8329, 0.0151, 0.2138], ["H", 0.1441, 0.3926, 0.2115], ["H", 0.0963, 0.042, 0.2218], ["H", 0.234, 0.2418, 0.2068], ["H", 0.6277, 0.3999, 0.9129], ["H", 0.4201, 0.1555, 0.9102], ["H", 0.2365, 0.2014, 0.9121], ["H", 0.0153, 0.7708, 0.8864]]}, "definitions": "The barrier for holes is the channel's valence edge less the insulator's, and that for electrons is the insulator's conduction edge less the channel's. By our own rule, the glass's valence edge passes over one filled level for every 20 anions, which in oxides usually puts it 0.2 to 0.7 eV under the highest, and with nitrogen can put it further. Its conduction edge passes over up to as many empty levels that are spread over fewer than ten atoms.", "run_times": ["r²SCAN and HSE06 on the channel in our DFT code, 2 runs (3 to 12 atoms): 22 to 28 s each on 16 vCPUs (AMD EPYC, Intel Xeon).", "melt, quench and vibrations of the glass with PET-MAD, 6 runs (111 atoms): 1,515 to 1,641 s each on 4 vCPUs (AMD EPYC).", "r²SCAN relaxation of the glass in our DFT code, 6 runs (111 atoms): 100 to 684 s each on 16 vCPUs (AMD EPYC).", "levels of the glass in our DFT code, once with HSE06 and twice with dielectric-dependent PBE0, 6 runs (111 atoms): 326 to 715 s each on 16 vCPUs (AMD EPYC, Intel Xeon).", "melt and quench of the film with PET-MAD, 16 runs (141 atoms): 900 to 4,262 s each on 4 vCPUs (AMD EPYC, Intel Xeon).", "relaxation of the sheet on the film with PET-MAD and D3, 16 runs (177 atoms): 357 to 1,102 s each on 4 vCPUs (AMD EPYC, Intel Xeon).", "r²SCAN+rVV10 relaxation of the stack in our DFT code, 16 runs (177 atoms): 71 to 198 s each on 16 vCPUs (AMD EPYC, Intel Xeon)."]}